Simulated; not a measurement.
{"formula": "KSrBeCl5", "space_group": "C2/c", "property": "effective masses", "method": {"name": "r²SCAN+rVV10 without spin–orbit coupling or phonons, as the bare bands' conductivity masses, averaged over each edge's carriers at 300 K", "program": "The DFT code and BoltzTraP2 26.3.1", "known_error": "We have no test on bands as narrow as its holes', whose masses depend strongly on the functional, and whose real carriers often hop as small polarons, while in our tests the electrons' masses of 12 semiconductors were 8% off HSE06's."}, "notes": ["A carrier's mass is the harmonic mean over directions.", "The distance to the next band is the least at one k-point, among the states within 0.1 eV of the edge.", "The remaining notes are on the crystal's structure and ground state.", "The gap of a halide in r²SCAN+rVV10 is typically 25 to 35% too narrow, by our tests."], "values": {"electron_mass_mₑ": 0.48, "electron_masses_by_direction_mₑ": {"along b": 0.47, "normal to the bc plane": 0.48, "along c": 0.51}, "electron_density_of_states_mass_mₑ": 0.47, "effective_density_of_conduction_states_at_300_K_per_cm3": 8.1e+18, "conduction_bottom_at": "Γ", "distance_to_the_next_conduction_band_eV": 0.59, "hole_mass_mₑ": 5.9, "hole_masses_by_direction_mₑ": {"along a": 2.9, "along b": 9.5, "normal to the ab plane": 16}, "hole_density_of_states_mass_mₑ": 5.8, "effective_density_of_valence_states_at_300_K_per_cm3": 3.5e+20, "valence_top_at": "Γ", "distance_to_the_next_valence_band_eV": 0.0}, "structure": {"cell": {"a": 8.732, "b": 11.717, "c": 9.688, "beta": 112.86}, "sites": [["K", "4e", 0, 0.3624, 0.25], ["Sr", "4a", 0, 0, 0], ["Be", "4e", 0, 0.6878, 0.25], ["Cl", "4e", 0, 0.1106, 0.25], ["Cl", "8f", 0.1274, 0.2132, 0.6581], ["Cl", "8f", 0.1567, 0.4139, 0.9184]], "relaxed_in": "r²SCAN+rVV10", "starting_structure": "a calculated one from the Alexandria database"}, "ground_state": {"method": "r²SCAN+rVV10", "program": "dft", "energy_above_hull_meV_per_atom": 77, "magnetic_order": "none"}, "run_times": {"this_property": ["r²SCAN+rVV10 single point with band energies, 5 runs (16 atoms, 24 k-points): from 15 s (bands at 39 k-points) to 45 s (bands at 320 k-points) on 16 vCPUs (Intel Xeon), summing to 2.5 min.", "BoltzTraP2, band interpolation and Boltzmann transport (16 atoms, 10 bands, 358 irreducible k-points): 5 s on 4 vCPUs (AMD EPYC).", "Together these used 41 vCPU-minutes."]}}